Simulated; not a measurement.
{"formula": "Zr2CuAl", "space_group": "P4/mmm", "property": "optical response and colour of a metal", "method": {"name": "r²SCAN", "program": "dft", "known_error": "In our tests on 21 metals, its reflectance near 633 nm missed the measured one by 4 percentage points in the median, but by 19 to 28 in copper, TiN and AuAl₂, and in an earlier test by 38 in VN."}, "notes": ["The spectrum is that of independent particles, without local fields or spin–orbit coupling. The free electrons' damping isn't calculated, but taken as 0.1 eV. The transitions between bands are smeared by 0.1 eV, and their lifetimes, which would smooth peaks and dips, are left out.", "A reflectance is a flat surface's at normal incidence, and the colour is that of its mirror reflection in daylight. They and ε are means over polarisations. The film is free-standing and has that mean ε, and the sunlight is AM1.5G. The sphere is far smaller than the wavelength, and a value for a range is a mean over photon energy.", "r²SCAN puts the filled d bands of Cu too high, so any transitions from them begin too low, in a true metal by some tenths of an eV.", "The lowest plasmon is taken as the first energy at which ε₁ rises through zero with an ε₂ under 2, or under 5 if that zero is sharp. The strongest peak of energy loss can lie far higher. Over 8 eV ε₁ often grazes zero, so the plasmon can be many eV wide, and another zero could have counted. Its energy hasn't been tested against measurement."], "values": {"unscreened_plasma_energy_of_free_electrons_eV": 4.03, "least_unscreened_plasma_energy_over_polarisations_eV": 3.19, "polarisation_of_plasmon_and_onset": "across c", "lowest_plasmon_eV": 15.49, "interband_onset_eV": null, "reflectance_percent": {"450 nm": 49, "550 nm": 52, "633 nm": 60, "650 nm": 61}, "permittivity_at_633_nm": {"ε1": -6.0, "ε2": 20}, "interband_ε2": {"0.5 eV": 59, "0.75 eV": 53, "1 eV": 38, "1.25 eV": 31, "1.5 eV": 31, "2 eV": 19, "3 eV": 14, "5 eV": 8.9}, "plasmonic_quality_−ε1/ε2_at_633_nm": 0.3, "colour_CIELAB": {"L*": 79, "a*": 3, "b*": 4, "C*": 5}, "sunlight_absorbed_by_an_opaque_piece_percent": 40, "daylight_through_a_10_nm_film_percent": 26, "width_of_hyperbolic_range_eV": 0.0, "absorption_of_a_small_sphere_in_water_um2_per_um3": {"400 to 700 nm": 17, "700 to 1350 nm": 4.6}, "mean_interband_ε2_from_800_to_2500_nm": 41}, "structure": {"cell": {"a": 3.057, "c": 7.73}, "sites": [["Zr", "2g", 0, 0, 0.2369], ["Cu", "1c", 0.5, 0.5, 0], ["Al", "1d", 0.5, 0.5, 0.5]], "relaxed_in": "r²SCAN", "starting_structure": "a calculated one from the Alexandria database"}, "ground_state": {"method": "r²SCAN", "program": "dft", "energy_above_hull_meV_per_atom": 64, "magnetic_order": "none"}, "notes_on_the_results": {"notes": ["The free electrons' plasma energy is 4.03 eV (4.4 across c and 3.2 along c). The plasmon is given for light polarised across c, where the crystal conducts best. That polarisation's ε₁ first rises through zero at 1.23 eV, but with an ε₂ of 28 that is too damped to count as a plasmon. The lowest zero that is sharp, or has little loss, is the plasmon at 15.49 eV.", "For light polarised across c, the ε₂ of the transitions between bands is already over 1 at 0.3 eV, the lowest energy that is looked at, so no onset is given. A clear window, in which it stays under 1 just above the plasmon, is looked for only where the plasmon lies under 5 eV.", "The absorption of a small sphere of it in water has no strong, clear peak between 0.5 and 5 eV, but rises to 52 μm² per μm³ by 5 eV. The sphere's plasmon needs ε₁ near −3.5 and a small ε₂.", "From 2.92 eV to 5.33 eV, ε₁ is negative for one polarisation and positive for another, and that is the widest of several such stretches. But to count as hyperbolic it has to be larger in size than ε₂ in both, and no such range is 0.05 eV wide. Within that stretch it comes nearest at 4.72 eV, where ε is −2.1 + 9.1i across c and 2.3 + 7.3i along c."]}, "run_times": {"this_property": ["r²SCAN single point with independent-particle optics (4 atoms, 784 k-points, 196-point k-mesh for the optics, 57 bands, k·p interpolation between the k-points): 30 s on 4 vCPUs (AMD EPYC)."]}}